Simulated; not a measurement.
{"formula": "Ca5Ga3", "space_group": "I4/mcm", "property": "phonon-limited electrical resistivity", "method": {"name": "An attempt at harmonic phonons and their coupling to the electrons by linear response in r²SCAN, without spin–orbit coupling, and then at the Boltzmann equation, whose result our own script scales to the converged plasma energy", "program": "dft", "known_error": "In our tests it gave 0.35 to 1.6 times the measured resistivities of 37 compounds, and typically 0.85 times."}, "notes": ["The DFT code relaxed the crystal again in r²SCAN, where its volume is the same. Linear response gave its harmonic phonons and their coupling to the electrons, on a mesh that stands for a supercell 11 Å wide. The electrons' smearing of 0.4 eV, with which the phonons were calculated, can hide a weak charge-density wave. For the sums over the Fermi surface, the phonons and their coupling were interpolated onto a much denser mesh."], "caution": "Some of these results are doubtful; see the notes after them.", "values": {"resistivity_300K_microohm_cm": null}, "structure": {"cell": {"a": 7.914, "c": 14.886}, "sites": [["Ca", "4c", 0, 0, 0], ["Ca", "16l", 0.1789, 0.6789, 0.1436], ["Ga", "4a", 0, 0, 0.25], ["Ga", "8h", 0.391, 0.891, 0]], "relaxed_in": "r²SCAN", "starting_structure": "a calculated one from the Materials Project"}, "ground_state": {"method": "r²SCAN", "program": "dft", "energy_above_hull_meV_per_atom": 6, "magnetic_order": "ferromagnetic", "kind_of_order_is_decided_in_this_method": false}, "notes_on_the_results": {"notes": ["No value is given. The ground state has moments, which a run in PBEsol didn't keep, and this calculation is of the crystal without them.", "The run's numbers follow all the same. They may be far off.", "By the Boltzmann equation, phonons give a perfect crystal 52.4 μΩ cm at 300 K, as the inverse of its mean conductivity. It is 58.8 in the plane of a and b, and 43.1 along c.", "Carriers, in r²SCAN: a plasma energy of 2.50 eV, 0.54 states per eV per atom at the Fermi level, and a root mean square speed of 0.36 × 10⁶ m/s. The plasma energy is a root mean square over directions. It is 2.36 in the plane of a and b, and 2.76 along c.", "Scattering: λ = 0.26, and λ_tr = 0.27 with each collision counted by how much it turns the current. Half of λ_tr comes from phonons under 12.2 meV. The lifetime, by Drude's formula, is 14.9 fs.", "In μΩ cm, the resistivity is 1207 λ_tr over the square of the plasma energy in eV, times 0.98 for how fully 300 K excites the phonons, and times 1.04 for the rest: the current favours the states that scatter least, and the bands change within kT of the Fermi level. With only the temperature and the phonons' excitation changed, as in Ziman's formula, it rises by 0.349% per K at 300 K, and falls to 10.0 μΩ cm at 77 K, where that formula errs high. Half of the resistivity at 77 K comes from phonons under 11.1 meV.", "The mean free path, weighted by the current, is 6.25 nm. A square wire 8 nm wide along c, the best of three directions at right angles, would have 70.3 μΩ cm, if its walls scatter every electron diffusely. Wires in other directions may differ: in our two tests on cubic metals, they gave up to 7% more in NiAl, and about twice as much in ReO₃.", "By Drude's formula, the resistivity is scaled from the plasma energy on the Fermi surface's mesh to the converged one. The mean free path isn't scaled, and its change with the mesh isn't given. With an eighth of the points on the mesh for the Fermi surface, the resistivity comes out 1% lower, and the wire's differs by 1%. The full mesh's density of states is within 3% of the converged one. The phonons' own mesh wasn't refined. At q = (0.5, 0, 0.5) in the reciprocal axes of the cell that is given, where a distortion would double the primitive cell, the phonons are merely interpolated, so an instability there could be missed.", "The remaining notes are on the crystal's structure and ground state.", "The magnetic order is undecided, since the lowest states are too close to rank with confidence. DFT often gives a metal weak moments that the real one lacks, so this one's may not be real."]}, "run_times": {"this_property": ["r²SCAN single point, 2 runs (16 atoms): 17 s (3×3×3 k-mesh) and 38 s (200 k-points) on 4 vCPUs (Intel Xeon).", "r²SCAN relaxation (16 atoms, 5×5×5 k-mesh, 3 steps): 22 s on 16 vCPUs (Intel Xeon).", "r²SCAN DFPT electron–phonon coupling with its ground state, Boltzmann resistivity and Eliashberg equations (16 atoms, 108 k-points, 4-point q-mesh, 2,048-point fine k- and q-mesh): 2.1 h on 60 vCPUs (Intel Xeon).", "Together these used 127 vCPU-hours."]}}